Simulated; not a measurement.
{"formula": "C10H8Cl2N2O3S2Sb2", "space_group": "P-1", "property": "relaxed structure and formation energy", "method": {"name": "r²SCAN+rVV10", "program": "dft", "known_error": "On molecular and organic crystals with hydrogen in our tests, none with a Hubbard U, it put 14 formation energies 0.1 eV per atom below their measured enthalpies, and made volumes 5% too small, on average. Its competing phases and elements may have used any of our builds. Put on one zero, their energies agreed within 0.13 meV per atom in nine of ten, but about one magnetic run in fifty ended in another state."}, "notes": ["The values with spin–orbit coupling rest on a further run, with no atom moved. All the others leave it out.", "The hull is built from a list of measured and predicted phases of these elements, in the same method. Most of those were relaxed by a learned potential and then loosely by DFT, which in a few left the potential's cell as it was.", "The formation energy leaves out zero-point energy, which matters with so much hydrogen.", "The cohesive energy is relative to free atoms, and not to free molecules.", "An organic compound can lie far above the hull and still keep, since its bonds change only over high barriers.", "The groups are judged by their atoms' distances, and leave out bonds to metals.", "A label such as N1 counts that element's sites, in the structure's order.", "Our list of phases has no other structure of this formula, so none was compared.", "In a crystal of molecules, the gap in r²SCAN+rVV10 was typically 35 to 45% narrower than by G₀W₀ in our tests."], "values": {"formation_energy_eV_per_atom": -0.225, "energy_above_hull_meV_per_atom": 331, "cohesive_energy_eV_per_atom": 4.65, "band_gap_eV": 2.98, "gap_is_direct": false, "least_direct_gap_eV": 3.01, "density_g_per_cm3": 2.4, "volume_Å3_per_atom": 13.89, "magnetic_order": "none", "formation_energy_with_spin_orbit_eV_per_atom": -0.223, "band_gap_with_spin_orbit_eV": 2.97, "least_direct_gap_with_spin_orbit_eV": 3.0, "covalent_groups_of_non_metals_per_formula_unit": {"C5H4NOS": 2}, "dimensions_of_bonding": 0, "is_polar": false, "nearest_neighbours_Å": {"H–C": 1.08, "N–O": 1.33, "N–C": 1.35, "C–S": 1.73, "Sb–O": 1.94, "Sb–Cl": 2.55, "H–Cl": 2.56}, "neighbours": {"N1 and N2": "1 O at 1.33 Å and 2 C at 1.35 to 1.37 Å", "H1, H2, H3, H4, H5, H6, H7 and H8": "1 C at 1.08 Å", "Sb1": "2 O at 1.96 and 2.23 Å (83° apart), 1 S at 2.51 Å and 2 Cl at 2.55 and 3.18 Å", "Sb2": "2 O at 1.94 and 2.19 Å (83° apart), 1 S at 2.50 Å and 1 Cl at 2.60 Å [SbO₂SCl, all to one side, with angles of 77 to 152°]", "C1 and C3": "1 H at 1.08 Å, 1 N at 1.35 Å and 1 C at 1.37 Å (N–C–C 120°)", "C2, C4, C6, C7, C8 and C10": "1 H at 1.08 Å and 2 C at 1.37 to 1.40 Å (C–C–C 119 to 121°)", "C5 and C9": "1 N at 1.36 to 1.37 Å, 1 C at 1.39 to 1.40 Å (N–C–C 118°) and 1 S at 1.73 Å", "O1": "2 Sb at 1.94 and 1.96 Å (128° apart)", "O2 and O3": "1 N at 1.33 Å and 1 Sb at 2.19 to 2.23 Å (N–O–Sb 114 to 122°)", "S1 and S2": "1 C at 1.73 Å and 1 Sb at 2.50 to 2.51 Å (C–S–Sb 95 to 100°)", "Cl1": "2 H at 2.56 and 2.58 Å (bonded to other atoms) and 2 Sb at 2.60 and 3.18 Å (Sb–Cl–Sb 74°)", "Cl2": "1 Sb at 2.55 Å"}, "shortest_distances_of_other_pairs_Å": {"N–Sb": 3.03, "Sb–C": 3.18, "Sb–Sb": 3.52}, "lowest_mixture_of_other_formulas": [{"formula": "NH4Cl", "space_group": "P-43m", "share_of_atoms": 0.414, "formation_energy_eV_per_atom": -0.706, "structure_is_from": "the Materials Project"}, {"formula": "C", "share_of_atoms": 0.316}, {"formula": "Sb2S3", "space_group": "Pnma", "share_of_atoms": 0.115, "formation_energy_eV_per_atom": -0.319, "structure_is_from": "the Materials Project"}, {"formula": "CO2", "space_group": "Pa-3", "share_of_atoms": 0.086, "formation_energy_eV_per_atom": -1.384, "structure_is_from": "the Materials Project"}, {"formula": "SbO2", "space_group": "C2/c", "share_of_atoms": 0.069, "formation_energy_eV_per_atom": -1.571, "structure_is_from": "the Materials Project"}], "energy_above_that_mixture_meV_per_atom": 331}, "structure": {"cell": {"a": 9.176, "b": 10.328, "c": 10.475, "alpha": 81.31, "beta": 61.87, "gamma": 67.1}, "sites": [["N", "2i", 0.2227, 0.4015, 0.0759], ["N", "2i", 0.2267, 0.3915, 0.5532], ["H", "2i", 0.0425, 0.5797, 0.0427], ["H", "2i", 0.1258, 0.7414, 0.1324], ["H", "2i", 0.1327, 0.3365, 0.4338], ["H", "2i", 0.2174, 0.0845, 0.5012], ["H", "2i", 0.3656, 0.0104, 0.6651], ["H", "2i", 0.3618, 0.6327, 0.2142], ["H", "2i", 0.4159, 0.1908, 0.7553], ["H", "2i", 0.5013, 0.3709, 0.2079], ["Sb", "2i", 0.1742, 0.1209, 0.1338], ["Sb", "2i", 0.2258, 0.6895, 0.5717], ["C", "2i", 0.1425, 0.5431, 0.0806], ["C", "2i", 0.1906, 0.6283, 0.1299], ["C", "2i", 0.1959, 0.2958, 0.5037], ["C", "2i", 0.2436, 0.1584, 0.5432], ["C", "2i", 0.3013, 0.3576, 0.6456], ["C", "2i", 0.3252, 0.1184, 0.6338], ["C", "2i", 0.3222, 0.567, 0.1753], ["C", "2i", 0.3529, 0.218, 0.6849], ["C", "2i", 0.3499, 0.3368, 0.1222], ["C", "2i", 0.4004, 0.4223, 0.1716], ["O", "2i", 0.03, 0.2444, 0.3093], ["O", "2i", 0.1742, 0.3239, 0.024], ["O", "2i", 0.1807, 0.522, 0.507], ["S", "2i", 0.3262, 0.4865, 0.7123], ["S", "2i", 0.4367, 0.1548, 0.1221], ["Cl", "2i", 0.2336, 0.8184, 0.7618], ["Cl", "2i", 0.2207, 0.9152, 0.2964]], "relaxed_in": "r²SCAN+rVV10", "before_relaxation": {"source": "a measured one from the Crystallography Open Database", "space_group": "P-1", "cell": {"a": 9.458, "b": 10.314, "c": 10.665, "alpha": 82.55, "beta": 64.04, "gamma": 63.59}, "sites": [["N", "2i", 0.2266, 0.4016, 0.0734], ["N", "2i", 0.2331, 0.3841, 0.5497], ["H", "2i", 0.0636, 0.5892, 0.0389], ["H", "2i", 0.1378, 0.7329, 0.1193], ["H", "2i", 0.1468, 0.3221, 0.4411], ["H", "2i", 0.2044, 0.095, 0.5218], ["H", "2i", 0.3355, 0.0215, 0.6756], ["H", "2i", 0.3555, 0.6262, 0.1967], ["H", "2i", 0.3908, 0.1838, 0.7543], ["H", "2i", 0.4844, 0.3784, 0.2015], ["Sb", "2i", 0.1823, 0.1226, 0.1345], ["Sb", "2i", 0.2145, 0.6857, 0.5795], ["C", "2i", 0.1488, 0.547, 0.0723], ["C", "2i", 0.1932, 0.6325, 0.1191], ["C", "2i", 0.1962, 0.2933, 0.5045], ["C", "2i", 0.2315, 0.158, 0.5518], ["C", "2i", 0.3036, 0.3482, 0.6438], ["C", "2i", 0.3078, 0.1145, 0.6449], ["C", "2i", 0.3214, 0.5689, 0.1666], ["C", "2i", 0.3416, 0.2111, 0.6907], ["C", "2i", 0.3489, 0.3348, 0.1243], ["C", "2i", 0.3981, 0.4212, 0.1692], ["O", "2i", 0.0302, 0.258, 0.3012], ["O", "2i", 0.1788, 0.3216, 0.0237], ["O", "2i", 0.2021, 0.514, 0.4945], ["S", "2i", 0.3394, 0.4762, 0.7011], ["S", "2i", 0.4328, 0.1474, 0.1319], ["Cl", "2i", 0.2169, 0.8181, 0.7689], ["Cl", "2i", 0.2381, 0.9182, 0.2905]]}}, "measured": ["Measured at 175 K: a = 9.458 Å, b = 10.314 Å, c = 10.665 Å, α = 82.55°, β = 64.04° and γ = 63.59° (Karwasara et al., Dalton transactions, 2016; COD 7038862). The relaxed volume is 3.5% smaller. In the measured cell, the relaxed fractional coordinates put every atom but H within 0.18 Å of its measured place, and every H within 0.29 Å. A measured place of H is often rough, above all where it was found with X-rays, which hardly see H and put it too near the atom that it is bonded to."], "notes_on_the_results": {"notes": ["DFT reaches this structure both by itself and after a learned potential has taken the relaxation's first steps. No distortion of lower symmetry was looked for, except any that an order of spins or orbitals brings, so the crystal may be unstable against one.", "Through its 2 O, 1 S and 2 Cl, Sb1 shares an edge with 1 Sb. Through its 2 O, 1 S and 1 Cl, Sb2 shares an edge with 1 Sb. That count leaves out N and C.", "The strongest bonds, judged by their lengths, form separate Sb₂C₁₀O₃N₂H₈S₂Cl₂ groups, and the shortest contact between those is H–O at 2.23 Å. Between atoms other than H it is C–O at 3.12 Å.", "The formation energy is relative to N₂ molecules, H₂ molecules, rhombohedral Sb, graphite, O₂ molecules, orthorhombic S₈ and Cl₂ molecules.", "No moments survive from a start with parallel spins.", "The band gap is indirect, from the zone-boundary point k = (0.5, 0.5, 0) to Γ. The least direct gap lies at Γ. Here k is in the reciprocal axes of the conventional cell."]}, "run_times": {"relaxation_and_ground_state": ["The learned potential PET-MAD, first guess at the structure, which DFT may not use (58 atoms): 1.8 min on 4 vCPUs (AMD EPYC).", "r²SCAN+rVV10 single point, 3 runs (58 atoms): from 7 s (12 k-points) to 79 s (3×3×3 k-mesh, spin-polarised) on 16 vCPUs, summing to 1.9 min.", "r²SCAN+rVV10 relaxation, 5 runs (58 atoms): from 25 s (12 k-points, 12 steps) to 1.8 min (12 k-points, 17 steps) on 16 vCPUs, summing to 4.8 min.", "r²SCAN+rVV10 single point with band energies, 3 runs (58 atoms, 3×3×3 k-mesh): from 38 s (bands at 15 k-points) to 57 s (bands at 29 k-points) on 16 vCPUs (Intel Xeon), summing to 2.5 min.", "r²SCAN+rVV10+SOC single point with band energies (58 atoms, 12 k-points, bands at 14 k-points): 75 s on 16 vCPUs (Intel Xeon).", "Together these used 2.9 vCPU-hours."]}}